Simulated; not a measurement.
{"step": "CH2NC(CH2)N* → CH2CN* + CH2N*", "face": "NiSi₂(111)", "about": "Part of a network of reactions for the thermal atomic layer deposition of NiSi2 on itself. The slab was cut from the crystal at rev-vdW-DF2's lattice (a = 5.437 Å), and is 10.9 Å thick, with its lowest 50% of atoms held and Si outermost. In rev-vdW-DF2 it had the lowest surface energy of 18 endings of 9 low-index faces that aren't polar, each in its smallest cell, at chemical potentials midway between those of the film's equilibria with its two neighbouring solids. In rev-vdW-DF2's tests of this slab with Cl, CO and an adatom, a finer k-mesh than the energies' moved an energy of adsorption by up to 0.02 eV (2.5%), a wider cell (where the site was the same) by 0.009 eV (1.1%), and more held layers by 0.01 eV (1.2%), where the percentages are of those energies' mean size.", "method": "Plane-wave PAW DFT in our DFT code. rev-vdW-DF2 made the structures and vibrations, from starts that learned potentials proposed, and r²SCAN+rVV10, optB88-vdW and RPBE are single points on those structures. optB88-vdW is close kin to rev-vdW-DF2, so their agreement shows little, and RPBE has no dispersion, so it binds large fragments too weakly. A star marks what is adsorbed. Each fragment is alone in its cell on a clean face, where a film that grows is crowded and rough. Energies are electronic, with no zero-point energy unless they say so. The slab is Ni36Si72, with its lowest 54 atoms held, in a cell of 1.15 nm² by 27.5 Å, with a dipole correction. Its k-mesh is 2×2 shifted for structures and 3×3 shifted for energies, which are extrapolated from a Gaussian smearing of 0.2 eV. Each energy had a search for lower electronic states. rev-vdW-DF2's also tested for a magnet, and the other methods have spin only where it found one. Wavenumbers are with the slab held still, so by the reduced mass the stretch of a bond to one of its atoms is too low, by up to about half where that atom is much the lighter. Reactants and products are each at their lowest found, and apart, from runs that aren't among those timed here. Atoms count as bonded within 1.22 times the sum of their covalent radii plus 0.1 Å, and hollows of different stacking aren't told apart.", "search": "The learned potential PET-MAD began 18 scans and 40 guesses with the bonds half made, and refined the lowest, which it also tried at 24 other places. Another learned potential climbed from 32 copies of the lowest tops. DFT tried 2 of the lowest paths, and a lower one may exist. Moves between sites and conformers are taken to be faster than the step. One calculator jumped between all these structures, which is the likely cause of any warning on its trajectory's energy.", "known_errors": ["Against 15 barriers of small molecules on Ru, Rh, Ir and NiAl, derived from measurements (three are those of functionals that match molecular beams, one of them RPBE), the mean absolute error was 0.41 eV (46% of the mean size) in rev-vdW-DF2, 0.50 (55%) in r²SCAN+rVV10, 0.35 (39%) in optB88-vdW and 0.16 (18%) in RPBE. On average rev-vdW-DF2 put the 7 from the gas 0.56 eV (77%) too low, the 5 splittings on the surface 0.29 eV (31%) too low and the 3 recombinations 0.28 eV (22%) too high. In rev-vdW-DF2, 29 differences between them of over 0.2 eV (0.87 on average) were 58% off, and 86% had the right sign. So rev-vdW-DF2 missed our pass mark (0.2 eV and 25%, with differences under 50% off and 85% right in sign). RPBE met it. Trends between faces are barely tested. No measured case had a halogen, a precursor or a large ligand, or was on Mo or a silicide.", "A random 162 steps were searched again on PET-MAD alone, about three times as hard and from another seed. In rev-vdW-DF2 its top was over 0.1 eV lower (about 14% of a typical barrier) in 24, and that much higher in 11. Only 10 of the lower ones were converged saddles that lead to the products, and those were at most 0.5 eV lower.", "As a test of the program alone, VASP made r²SCAN+rVV10 single points on the same structures for 1099 steps of smaller fragments without spin. Its barriers differed from our DFT code's by a mean 0.004 eV (0.6% of their mean size), and by at most 0.03."], "outcome": "The top is a saddle that was converged on DFT's forces, with a negative curvature along its mode. DFT relaxations from its two sides gave the structures before and after it. Those could stop at 0.05 eV/Å, so either may be a shelf and no true minimum.", "top_above_the_reactants_eV": {"rev-vdW-DF2": 0.68, "r²SCAN+rVV10": 0.77, "optB88-vdW": 0.61, "RPBE": 0.48, "range": "0.29 eV, 46% of their mean size (0.16 eV without RPBE)"}, "reaction_energy_eV": {"rev-vdW-DF2": 0.48, "r²SCAN+rVV10": 0.53, "optB88-vdW": 0.38, "RPBE": 0.06, "range": "0.47 eV, 130% of their mean size (0.15 eV without RPBE)", "signs": "agree"}, "rates": {"about": "By transition-state theory, at kT/h over the highest in free energy of the top and the two sides, with no tunnelling, diffusion or count of equivalent paths. Where two fragments meet, a constant is per site, and is to be multiplied by both coverages. The adsorbate's atoms vibrate harmonically on a rigid slab, with imaginary modes and those under 50 cm⁻¹ raised to that, which understates the entropy of what is loosely bound.", "°C": [200, 300, 400], "forward": {"rev-vdW-DF2_zero_point_change_to_the_top_eV": -0.08, "rev-vdW-DF2_prefactor_over_the_top_at_300_°C_per_s": "6.0e+13", "log10_rate_constant_per_s": {"rev-vdW-DF2": [7.3, 8.5, 9.4], "r²SCAN+rVV10": [6.2, 7.7, 8.7], "optB88-vdW": [8.0, 9.1, 9.9], "RPBE": [9.4, 10.3, 10.9], "range": [3.2, 2.6, 2.2], "range_without_RPBE": [1.8, 1.4, 1.2]}}, "backward": {"rev-vdW-DF2_zero_point_change_to_the_top_eV": 0.03, "rev-vdW-DF2_prefactor_over_the_top_at_300_°C_per_s": "3.1e+11", "log10_rate_constant_per_s": {"rev-vdW-DF2": [9.1, 9.5, 9.7], "r²SCAN+rVV10": [8.6, 9.1, 9.4], "optB88-vdW": [8.7, 9.1, 9.4], "RPBE": [6.7, 7.5, 8.1], "range": [2.4, 2.0, 1.6], "range_without_RPBE": [0.5, 0.4, 0.3]}}}, "in_rev-vdW-DF2": {"apart": {"CH2NC(CH2)N*": "C to 1 Si (×2); N to 1 Ni and 1 Si", "CH2CN*": "C to 1 Si; N to 1 Si", "CH2N*": "N to 1 Si"}, "along_the_path": {"before": {"eV_against_the_top_on_the_structures_mesh": -0.15, "parting_N4–C5_Å": 1.5, "bonded": "N to 1 Si (×2); C to 1 Si"}, "top": {"eV_against_the_top_on_the_structures_mesh": 0.0, "parting_N4–C5_Å": 1.93, "bonded": "N to 1 Si (×2); C to 1 Si"}, "after": {"eV_against_the_top_on_the_structures_mesh": -0.28, "parting_N4–C5_Å": 3.06, "bonded": "N to 1 Si (×2); C to 1 Si"}}, "at_the_top": {"bonds_to_the_slab_Å": {"N4–Si(s)": [1.81], "C6–Si(s)": [2.04], "N9–Si(s)": [1.8]}, "own_bonds_Å": {"C1–H2": 1.1, "C1–H3": 1.1, "C1–N4": 1.28, "C5–C6": 1.45, "C6–H7": 1.1, "C6–H8": 1.1, "C5–N9": 1.22}, "bader_charge_e": -1.6, "bader_charges_e": {"C1": 0.67, "H2": 0.05, "H3": 0.06, "N4": -1.4, "C5": 0.88, "C6": -0.43, "H7": 0.05, "H8": 0.06, "N9": -1.56}, "work_function_eV": {"clean": 4.74, "with_it": 3.97}, "largest_move_of_a_slab_atom_Å": 0.12, "wavenumbers_cm-1": "205i 77 119 162 220 263 337 362 415 463 494 541 596 739 983 993 995 1074 1153 1387 1418 1584 1761 2941 2979 3031 3055", "structure_Å": "C1 0.00 0.00 2.78; H2 0.04 0.49 3.76; H3 0.00 -1.10 2.75; N4 -0.05 0.70 1.71; C5 -0.14 2.61 1.94; C6 1.24 3.05 2.01; H7 1.95 2.33 2.42; H8 1.31 4.03 2.50; N9 -1.23 3.11 1.68; Si(s) -0.10 0.12 -0.01; Si(s) 1.76 3.34 0.06; Si(s) -1.98 3.34 0.06"}}, "run_times": ["a search for a fragment's poses with the learned potential PET-MAD (117 atoms): 825 s on 16 vCPUs (AMD EPYC).", "a search for a step's saddles with the learned potential PET-MAD (117 atoms): 1,446 s on 16 vCPUs (Intel Xeon).", "rev-vdW-DF2 search for a saddle and its ends in our DFT code, with the learned potential PET-MAD choosing the steps (117 atoms): 907 s on 16 vCPUs (AMD EPYC).", "rev-vdW-DF2 relaxation of a slab in our DFT code (108 atoms): 33 s on 16 vCPUs (AMD EPYC).", "rev-vdW-DF2 single point on a slab in our DFT code, with a search for lower electronic states, 3 runs (108 to 117 atoms): 26 to 315 s each on 16 vCPUs (AMD EPYC).", "r²SCAN+rVV10 single point on a slab in our DFT code, with a search for lower electronic states, 2 runs (108 to 117 atoms): 128 to 169 s each on 16 vCPUs (AMD EPYC).", "optB88-vdW single point on a slab in our DFT code, with a search for lower electronic states, 2 runs (108 to 117 atoms): 47 to 58 s each on 16 vCPUs (AMD EPYC).", "RPBE single point on a slab in our DFT code, with a search for lower electronic states, 2 runs (108 to 117 atoms): 45 to 46 s each on 16 vCPUs (AMD EPYC).", "searches for saddles and their ends with a learned potential, and not DFT (117 atoms): 20 s on one shared H100.", "rev-vdW-DF2 force constants of an adsorbate by finite differences in our DFT code, 2 runs (117 atoms): 594 to 1,796 s each on 16 vCPUs (Intel Xeon)."]}